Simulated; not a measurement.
{"subject": "A step of wet etching: the Hf–O bond of Hf(OSiH₃)₂(OH)–OSiH₃, attacked in water by water, with 3 further water molecules", "context": "The cluster is a free molecule that stands for one site of a silicate of Hf, with no lattice to hold it. A metal starts with at most four neighbours here, fewer than it has in many solids, and so may react far more easily than its film. Its levels include its uptake of water, which is taken to be fast, so they aren't like for like with a nonmetal's. It can take up only the case's own few waters, which it shares with any second metal, so it may still have too few. The etchant is met in rinses and every aqueous bath. Clusters and etchants are crossed systematically, so this needn't be a workable etch, and one step's rate isn't a film's etch rate.", "cluster_smiles": "[OH][Hf:1]([O][SiH3])([O][SiH3])[O:2][SiH3]", "etchant_smiles": "[OH2:3]", "numbered_atoms": "1 is the centre, 2 leaves it, and 3 or an atom like it attacks. Protons on N, O, S and halogens are free to move, so the names are of the starting forms.", "total_charge": 0, "method": {"search": "A learned potential (OrbMol-v2), with a correction for the solvent that we fitted to DFT, searched at random for the complexes, intermediates and saddles, with protons passing directly or by way of the other molecules. It kept only paths on which the named etchant breaks the named bond, though a water may bind the centre too, and which leave the cluster's other bonds whole. So an attack by another of the molecules, on another bond or on a capping group may be faster. It also left out structures with a further bridge to a metal, which can be much lower. Most of that search ran on a quicker network that we taught to copy the potential, which then refined the lowest. A second search tried more of the waters on each metal, and other ways of sharing them and their protons, at the minima and saddles of the likelier paths, and a third did so again at those that then seemed to decide the barrier. DFT converged those that seemed clearly lower, and ωB97M-V chose among them. B3LYP-D4 binds each of a metal's ligands about 10 kJ/mol more weakly than ωB97M-V. That, and its liking for H₃O⁺, were then allowed for in choosing those forms, the paths and the side wells. All structures are closed shells, so no path by way of radicals, or of the solid's own electrons and holes, was searched.", "structures_and_vibrations": "B3LYP-D4 in PySCF, in a C-PCM continuum of water with SMD's radii (but at least 2 Å for metals), then converged the lowest candidates, followed each saddle downhill to both its ends by relaxations in short steps, and gave the vibrations, by differences of its forces. Its basis is def2-SVP on H to F, and def2-TZVP on heavier atoms without the main groups' f functions, with diffuse functions on N, chalcogens and halogens. Every structure, vibration and energy here is from DFT or beyond. ", "energies": "Final energies are single points by PySCF, in the def2-TZVPD basis with density fitting, in SMD's continuum of water at 25 °C, with SMD18's radii for Br and I and at least 2 Å for each metal. Elements past Kr have def2's scalar-relativistic core potentials, and there is no other relativity, no spin–orbit coupling and no counterpoise correction. The second continuum is C-PCM, with 1.2 times the van der Waals radii (1.32 Å for H, and at least 2.4 Å for metals) and no surface tensions. The values in a vacuum are on the same structures. There most ions with two or more negative charges don't bind their last electrons, which only the basis holds in. CCSD(T) is a composite estimate of its basis limit in a vacuum, with ωB97M-V's solvation energy added: Hartree–Fock in quadruple zeta, MP2's correlation extrapolated from triple and quadruple zeta (both by PySCF), and Psi4's DLPNO-CCSD(T) less its local MP2 in triple zeta, with its normal cut-offs, but for a tight one on pairs and looser ones on triples. The bases are jun-cc-pV(n+d)Z for H, B to F and Al to Cl, cc-pwCVnZ for the d block, and aug-cc-pwCVnZ less its highest diffuse shell for the heavier p block, with core potentials from Cu on. The d block's outer cores and the heavier p block's d shells are correlated, and other cores are frozen. On 14 small reactions of ours, the local approximation was 0.014 eV (0.6% of their mean size) from canonical CCSD(T) on average, and at most 0.04 eV (3%), and bound every complex a little too weakly.", "charges_and_bond_orders": "Charges, Wiberg's bond orders (both in intrinsic atomic orbitals) and frontier levels are ωB97M-V's in SMD. Atoms are numbered by their lines in that point's own structure, and angles are in degrees.", "free_energies": "A free energy adds to each method's energy the zero-point and thermal terms of a rigid rotor and harmonic oscillator, with Grimme's free-rotor entropy for soft modes, at 1 mol/L. Each state is the lowest arrangement that was found for it, with no symmetry number or entropy of conformers, so values are for one bond. Changes of conformer and of hydrogen bonds, the moves of protons away from an intermediate's centre or within the reactants' and products' complexes, and a metal's uptake of water are all taken to be fast.", "barriers_and_rates": "The barrier is the largest rise in free energy along the path, from the separate reactants, their complex, or any intermediate that is reached before that rise's top. B3LYP-D4, with estimated thermal terms, judges which minima off the path are so reached. But where such a minimum seemed deep enough to raise the barrier, and its way in lay within about 30 kJ/mol of that top, ωB97M-V at 25 °C settles it for all methods. Every method's barrier is along the path that is lowest by ωB97M-V, which needn't be its own lowest. Rates are Eyring's, with no tunnelling or recrossing. The continuum is that of pure water at 25 °C at every temperature, which is a rough stand-in for a hot or concentrated bath, and its own entropy is counted in the energy. Bringing molecules together costs a gas's entropy here, so a barrier from the separate reactants probably grows too fast with temperature, by roughly 15 kJ/mol in 100 K, and these rates give no reliable activation energy."}, "known_errors": "These calculations missed their check against measurements, in every method. On 31 measured rates of molecules in water, ωB97M-V's barriers are 13 kJ/mol (17%) off on average, which is over a hundredfold in rate. It orders 49 of 53 clearly different pairs of molecules' rates rightly, but its differences are about as far off as the measured ones are large. Against 19 etch rates of Si, Ge and their compounds, each taken as one site's barrier, it's 27 kJ/mol (30%) off, and orders only 16 of 21 clear pairs rightly, so it doesn't predict selectivities. Its 22 activation energies are 30 kJ/mol (51%) too low on average. No molecule tested an oxidation, fluoride's attack on Si, or any bond of Si or Ge but Si–O, and nothing tested HfO₂, ZrO₂, a low-k film or any III–V compound but AlN. For metals, ωB97M-V's barriers are 15 kJ/mol (29%) too low on average for eight exchanges on dissolved Al and Ga. Against nine etch rates of metals' oxides they are 44 (54%) too low, and order only 8 of 14 clear pairs rightly. In our own tests, three new searches in place of the one, with an earlier and less thorough way of following them up, moved 102 barriers by 4 kJ/mol (6%) on average, 13 of them by over 10, and by at most 26. Converging and vibrating the structures again in a triple-zeta basis on every atom moved 21 smaller cases' barriers by 1.2 kJ/mol (1.4%) on average, and by at most 4. The forces leave out the grid's response. Adding it, on a finer grid, moved 34 structures' free energies by 0.3 kJ/mol on average (0.4% of a typical barrier), and by at most 3.", "separate_reactants": {"about": "The zero of every level is the cluster alone at 1 mol/L, and the etchant together with its waters at 13.8 mol/L, which is pure water's 55.3 shared among such clusters, each in the continuum. Its metal has taken up no more water there, so the other levels include any that it then binds.", "cluster": {"centre": "Hf2", "centre's_charge": 1.88, "centre's_neighbours": [{"atoms": "Hf2–O7", "group": "O(Si), which leaves", "length_ang": 1.974, "bond_order": 0.85, "charge": -0.94, "hydrogen_bonds_accepted": 0}, {"atoms": "Hf2–O1", "group": "OH", "length_ang": 1.988, "bond_order": 0.88, "charge": -0.87, "hydrogen_bonds_accepted": 0, "angle_from_the_leaving_atom": 110}, {"atoms": "Hf2–O3", "group": "O(Si)", "length_ang": 1.974, "bond_order": 0.84, "charge": -0.94, "hydrogen_bonds_accepted": 0, "angle_from_the_leaving_atom": 108}, {"atoms": "Hf2–O5", "group": "O(Si)", "length_ang": 1.975, "bond_order": 0.85, "charge": -0.94, "hydrogen_bonds_accepted": 0, "angle_from_the_leaving_atom": 110}], "highest_filled_eV": -10.66, "lowest_empty_eV": 0.574}, "etchant_with_its_waters": {"molecules": "4 H₂O", "highest_filled_eV": -11.552}}, "mechanism": "hydrolysis, in which the metal's uptake of water isn't counted as a step of its own", "lowest_path_found": [{"point": "the reactants' complex", "molecules": "HfSi₃H₁₄O₆ + 2 H₂O", "free_energy_at_25_C_kJ_per_mol": {"ωB97M-V": -44.5, "PBE0-D3(BJ)": -31.0, "r²SCAN-D4": -43.3, "LC-ωPBE-D3(BJ)": -42.1, "ωB97M-V in C-PCM": -63.8}, "energy_without_thermal_terms_by_ωB97M-V_kJ_per_mol": -109.3, "centre": "Hf2", "centre's_charge": 1.68, "centre's_neighbours": [{"atoms": "Hf2–O7", "group": "O(Si), which leaves", "length_ang": 2.102, "bond_order": 0.57, "charge": -0.98, "hydrogen_bonds_accepted": 1}, {"atoms": "Hf2–O1", "group": "OH₂", "length_ang": 2.3, "bond_order": 0.33, "charge": -0.71, "hydrogen_bonds_accepted": 0, "angle_from_the_leaving_atom": 83}, {"atoms": "Hf2–O3", "group": "O(Si)", "length_ang": 2.014, "bond_order": 0.78, "charge": -0.94, "hydrogen_bonds_accepted": 0, "angle_from_the_leaving_atom": 94}, {"atoms": "Hf2–O5", "group": "O(Si)", "length_ang": 2.008, "bond_order": 0.78, "charge": -0.94, "hydrogen_bonds_accepted": 0, "angle_from_the_leaving_atom": 92}, {"atoms": "Hf2–O9", "group": "OH₂", "length_ang": 2.284, "bond_order": 0.34, "charge": -0.71, "hydrogen_bonds_accepted": 0, "angle_from_the_leaving_atom": 81}, {"atoms": "Hf2–O11", "group": "OH", "length_ang": 2.023, "bond_order": 0.82, "charge": -0.87, "hydrogen_bonds_accepted": 0, "angle_from_the_leaving_atom": 163}]}, {"point": "saddle 1", "what": "Between the two ends of its descents, Hf2–O7 breaks.", "unstable_mode_per_cm": "50i", "that_mode_mostly_changes": ["Hf2–O7"], "free_energy_at_25_C_kJ_per_mol": {"ωB97M-V": 15.6, "PBE0-D3(BJ)": 19.0, "r²SCAN-D4": 11.9, "LC-ωPBE-D3(BJ)": 14.0, "ωB97M-V in C-PCM": 11.5}, "energy_without_thermal_terms_by_ωB97M-V_kJ_per_mol": -52.6, "centre": "Hf2", "centre's_charge": 1.77, "centre's_neighbours": [{"atoms": "Hf2–O7", "group": "OH(Si), which leaves", "length_ang": 3.371, "bond_order": 0.04, "charge": -0.89, "hydrogen_bonds_accepted": 1}, {"atoms": "Hf2–O1", "group": "OH", "length_ang": 1.985, "bond_order": 0.91, "charge": -0.85, "hydrogen_bonds_accepted": 0, "angle_from_the_leaving_atom": 175}, {"atoms": "Hf2–O3", "group": "O(Si)", "length_ang": 1.997, "bond_order": 0.81, "charge": -0.93, "hydrogen_bonds_accepted": 0, "angle_from_the_leaving_atom": 81}, {"atoms": "Hf2–O5", "group": "O(Si)", "length_ang": 2.018, "bond_order": 0.75, "charge": -0.96, "hydrogen_bonds_accepted": 0, "angle_from_the_leaving_atom": 68}, {"atoms": "Hf2–O9", "group": "OH₂", "length_ang": 2.29, "bond_order": 0.33, "charge": -0.72, "hydrogen_bonds_accepted": 0, "angle_from_the_leaving_atom": 85}, {"atoms": "Hf2–O11", "group": "OH", "length_ang": 2.058, "bond_order": 0.69, "charge": -0.86, "hydrogen_bonds_accepted": 1, "angle_from_the_leaving_atom": 74}]}, {"point": "the products' complex", "molecules": "HfSi₂H₁₃O₆⁺ + SiH₃O⁻ + H₂O", "free_energy_at_25_C_kJ_per_mol": {"ωB97M-V": -19.1, "PBE0-D3(BJ)": -13.9, "r²SCAN-D4": -28.9, "LC-ωPBE-D3(BJ)": -19.3, "ωB97M-V in C-PCM": -32.0}, "energy_without_thermal_terms_by_ωB97M-V_kJ_per_mol": -76.0, "centre": "Hf2", "centre's_charge": 1.73, "centre's_neighbours": [{"atoms": "Hf2–O7", "group": "O(Si), which leaves", "length_ang": 3.814, "bond_order": 0, "charge": -1.01, "hydrogen_bonds_accepted": 3}, {"atoms": "Hf2–O1", "group": "OH", "length_ang": 1.998, "bond_order": 0.88, "charge": -0.85, "hydrogen_bonds_accepted": 0}, {"atoms": "Hf2–O3", "group": "O(Si)", "length_ang": 1.999, "bond_order": 0.81, "charge": -0.94, "hydrogen_bonds_accepted": 0}, {"atoms": "Hf2–O5", "group": "O(Si)", "length_ang": 2.003, "bond_order": 0.8, "charge": -0.94, "hydrogen_bonds_accepted": 0}, {"atoms": "Hf2–O9", "group": "OH₂", "length_ang": 2.268, "bond_order": 0.36, "charge": -0.73, "hydrogen_bonds_accepted": 0}, {"atoms": "Hf2–O11", "group": "OH₂", "length_ang": 2.262, "bond_order": 0.36, "charge": -0.71, "hydrogen_bonds_accepted": 0}, {"atoms": "Hf2–O12", "group": "OH₂", "length_ang": 2.252, "bond_order": 0.37, "charge": -0.72, "hydrogen_bonds_accepted": 0}], "imaginary_modes_counted_as_real_per_cm": ["30i", "23i"]}], "barrier": {"at_25_C_kJ_per_mol": {"ωB97M-V": 60.1, "PBE0-D3(BJ)": 50.1, "r²SCAN-D4": 55.2, "LC-ωPBE-D3(BJ)": 56.2, "ωB97M-V in C-PCM": 75.3}, "range_over_the_methods_kJ_per_mol": 25.2, "that_range_as_percent_of_ωB97M-V's_barrier": 42, "by_ωB97M-V_it_runs": "from the reactants' complex to saddle 1", "its_parts_by_ωB97M-V_kJ_per_mol": {"energy_in_a_vacuum": 42.8, "the_continuum": 13.9, "zero_point_energy": -1.2, "thermal_enthalpy": -3.9, "minus_T_times_entropy": 8.5}, "the_same_rise_by_the_structures'_B3LYP-D4_kJ_per_mol": 48.4}, "rates": [{"celsius": 25, "barrier_by_ωB97M-V_kJ_per_mol": 60.1, "log10_of_the_rate_per_second_in_pure_water": {"ωB97M-V": 2.3, "PBE0-D3(BJ)": 4.0, "r²SCAN-D4": 3.1, "LC-ωPBE-D3(BJ)": 3.0, "ωB97M-V in C-PCM": -0.4}}, {"celsius": 80, "barrier_by_ωB97M-V_kJ_per_mol": 61.5, "log10_of_the_rate_per_second_in_pure_water": {"ωB97M-V": 3.8, "PBE0-D3(BJ)": 5.3, "r²SCAN-D4": 4.5, "LC-ωPBE-D3(BJ)": 4.4, "ωB97M-V in C-PCM": 1.5}}, {"celsius": 160, "barrier_by_ωB97M-V_kJ_per_mol": 63.6, "log10_of_the_rate_per_second_in_pure_water": {"ωB97M-V": 5.3, "PBE0-D3(BJ)": 6.5, "r²SCAN-D4": 5.9, "LC-ωPBE-D3(BJ)": 5.8, "ωB97M-V in C-PCM": 3.5}}], "net_reaction": {"about": "That bond's reaction with the neutral reagent, between separate molecules in the continuum with no explicit water, each at 1 mol/L but for water, which is pure. Against eight measured equilibria, ωB97M-V's net reactions are 28 kJ/mol (109%) too favourable for the four in which HF replaces a borate's OH, and 6 (47%) off on average for the rest.", "smiles": "O + [OH][Hf]([O][SiH3])([O][SiH3])[O][SiH3] >> O[SiH3] + [OH][Hf]([OH])([O][SiH3])[O][SiH3]", "free_energy_at_25_C_kJ_per_mol": {"ωB97M-V": 14.5, "PBE0-D3(BJ)": 15.2, "r²SCAN-D4": 14.0, "LC-ωPBE-D3(BJ)": 16.1, "CCSD(T)": 17.8, "ωB97M-V in C-PCM": 15.4}, "energy_without_thermal_terms_by_ωB97M-V_kJ_per_mol": 32.4}, "starts_in_the_search": 12189, "series": ["M(OSiH₃)₂(OH)–OSiH₃, in which what changes is the element M", "Hf(OSiH₃)₂(OH)–OSiH₃ with each etchant"], "structures_ang": {"the separate cluster": ["O -0.761 1.663 2.297", "Hf -0.281 0.534 0.733", "O -0.406 1.582 -0.936", "Si -0.397 2.247 -2.426", "O -1.557 -0.973 0.693", "Si -2.370 -2.359 0.408", "O 1.567 -0.136 0.908", "Si 3.041 -0.835 0.879", "H -0.296 2.467 2.571", "H 0.920 2.038 -3.082", "H -1.450 1.631 -3.275", "H -0.655 3.708 -2.338", "H -1.476 -3.373 -0.212", "H -2.900 -2.913 1.681", "H -3.511 -2.110 -0.511", "H 3.834 -0.413 2.063", "H 3.779 -0.439 -0.350", "H 2.916 -2.316 0.897"], "the reactants' complex": ["O 1.982 1.358 0.717", "Hf 1.014 -0.514 -0.206", "O 1.417 -1.529 1.486", "Si 0.923 -2.140 2.909", "O -0.008 -1.980 -1.120", "Si -0.965 -2.755 -2.178", "O -0.752 0.341 0.549", "Si -2.283 -0.207 0.674", "O 0.547 0.895 -1.942", "O -0.182 2.858 1.177", "O 2.801 -0.763 -1.121", "O -0.448 3.314 -1.507", "H 2.697 1.775 0.211", "H 2.091 -2.448 3.779", "H 0.152 -3.399 2.715", "H 0.050 -1.178 3.636", "H -2.095 -3.424 -1.480", "H -1.536 -1.814 -3.181", "H -0.199 -3.798 -2.915", "H -2.344 -1.502 1.406", "H -3.114 0.780 1.417", "H -2.904 -0.415 -0.663", "H 1.232 0.994 -2.621", "H 0.144 1.803 -1.801", "H 1.350 2.077 0.977", "H -0.519 3.213 2.013", "H 3.333 -0.218 -1.714", "H -0.554 1.939 1.074", "H -0.453 3.340 -0.521", "H -1.377 3.399 -1.771"], "saddle 1": ["O -0.442 -3.464 0.806", "Hf -0.358 -1.575 0.201", "O -1.612 -0.663 1.459", "Si -2.547 0.371 2.292", "O 1.334 -0.791 0.971", "Si 2.935 -0.579 1.141", "O 0.103 1.607 -0.811", "Si 0.591 2.580 0.434", "O 1.089 -2.093 -1.497", "O 1.729 0.240 -2.516", "O -1.669 -1.286 -1.358", "O -2.393 1.266 -1.589", "H -1.252 -3.991 0.850", "H -2.947 1.532 1.450", "H -3.788 -0.308 2.756", "H -1.835 0.893 3.489", "H 3.621 -1.874 1.409", "H 3.545 0.011 -0.081", "H 3.223 0.333 2.280", "H 0.200 3.991 0.182", "H 2.066 2.476 0.493", "H 0.007 2.156 1.729", "H 0.735 -2.665 -2.196", "H 1.407 -1.251 -1.954", "H 2.641 0.479 -2.290", "H 1.165 0.788 -1.915", "H -1.409 -1.536 -2.256", "H -0.861 1.572 -1.085", "H -2.252 0.280 -1.498", "H -3.026 1.502 -0.894"], "the products' complex": ["O -1.918 -1.649 -2.180", "Hf -0.436 -0.933 -1.048", "O -0.315 -2.419 0.283", "Si -0.031 -3.130 1.719", "O 1.153 -1.432 -2.162", "Si 2.704 -1.794 -2.486", "O -0.488 1.903 1.501", "Si -0.357 2.354 3.052", "O -1.865 0.093 0.383", "O -0.787 3.230 -0.746", "O -0.695 1.025 -2.151", "O 0.975 0.392 0.103", "H -2.409 -1.246 -2.907", "H -0.469 -4.551 1.690", "H -0.771 -2.437 2.809", "H 1.419 -3.098 2.052", "H 2.910 -1.948 -3.951", "H 3.103 -3.067 -1.827", "H 3.615 -0.720 -2.002", "H 0.934 1.909 3.655", "H -0.422 3.837 3.208", "H -1.450 1.780 3.893", "H -0.658 2.837 0.170", "H -2.330 -0.489 1.004", "H -1.426 0.842 0.937", "H -0.023 3.809 -0.891", "H -1.411 1.060 -2.805", "H -0.715 1.902 -1.645", "H 1.653 0.878 -0.391", "H 0.507 1.063 0.733"]}, "run_times": ["search by a learned potential (OrbMol-v2) plus a model of solvation (30 atoms): 695 s on 32 vCPUs (Intel Xeon).", "convergence of saddles, with the descents to their ends, by B3LYP-D4 in C-PCM water, in PySCF (30 atoms): 912 s on 16 vCPUs (AMD EPYC).", "relaxation of the lowest candidates by B3LYP-D4 in C-PCM water, in PySCF, 2 runs (30 atoms): 593 to 872 s each on 16 vCPUs (Intel Xeon).", "search by a learned potential (OrbMol-v2) plus a model of solvation, 6 runs (12 to 30 atoms): 97 to 1,073 s each on 16 vCPUs (AMD EPYC, Intel Xeon).", "vibrations by B3LYP-D4 in C-PCM water, in PySCF, 3 runs (30 atoms): 855 to 1,062 s each on 32 vCPUs (AMD EPYC, Intel Xeon).", "def2-TZVPD single points in PySCF, in four functionals in SMD water, and in ωB97M-V also in C-PCM and a vacuum, 3 runs (30 atoms): 799 to 997 s each on 8 vCPUs (AMD EPYC, Intel Xeon).", "relaxation of the lowest candidates by B3LYP-D4 in C-PCM water, in PySCF, 2 runs (15 to 18 atoms): 235 to 294 s each on 8 vCPUs (AMD EPYC).", "vibrations by B3LYP-D4 in C-PCM water, in PySCF, 2 runs (15 to 18 atoms): 195 to 305 s each on 16 vCPUs (AMD EPYC).", "relaxation of the lowest candidates by B3LYP-D4 in C-PCM water, in PySCF, 3 runs (3 to 12 atoms): 17 to 133 s each on 4 vCPUs (AMD EPYC).", "vibrations by B3LYP-D4 in C-PCM water, in PySCF, 3 runs (3 to 12 atoms): 7 to 235 s each on 4 vCPUs (AMD EPYC, Intel Xeon).", "search by a learned potential (OrbMol-v2) plus a model of solvation, 2 runs (3 to 6 atoms): 10 to 18 s each on 4 vCPUs (AMD EPYC).", "def2-TZVPD single points in PySCF, in four functionals in SMD water, and in ωB97M-V also in C-PCM and a vacuum, 5 runs (3 to 18 atoms): 18 to 755 s each on 4 vCPUs (AMD EPYC)."]}